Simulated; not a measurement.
{"formula": "SrCuO2", "space_group": "Cmcm", "property": "barrier to an ion's migration", "of": {"ion": "Sr", "charge": 2, "mechanism": "vacancy", "path": "the easiest"}, "method": {"name": "HSE06 in a supercell, on paths from nudged elastic bands in the learned potential PET-OMat", "program": "The DFT code, with UPET 0.3.1 and ASE 3.30 for the paths", "known_error": "In our tests on 21 barriers of charged defects in insulators, nearly all of them vacancies, HSE06 missed the measured one by 0.16 eV on average and was too low in 17, where r²SCAN missed by 0.13 eV; none of those tests was on a magnet."}, "notes": ["The barrier is the least energy, above the lowest form of one isolated vacancy, at which the hops that were found join into an endless path. The energy to make the vacancy, its binding to other defects, and zero-point motion are left out.", "The supercell has 64 atoms and repeats every 9.7 Å, with the crystal's lattice held. The vacancy is made by removing Sr²⁺, against a uniform background charge, so no polaron goes with it. The lattice is r²SCAN's, and HSE06's own could give another barrier. The potential has no notion of charge, so its own energies may be those of another charge.", "The potential's own values and the size corrections come from structures that the learned potential PET-OMat relaxed and DFT didn't. The potential was trained on PBE, and has no notion of charge.", "Each energy has its own size correction, for the strain between the defect and its periodic copies, which the potential finds in a cell of 320 atoms. By a sum over point charges, the charge's interaction with its copies makes the barrier too high by about 0.7 eV divided by the static permittivity, which wasn't calculated.", "HSE06 samples the supercell's whole zone with one special k-point.", "The search follows a limited number of forms and hops, and can miss a lower path.", "Fixed settings of the search for hops, unless a run says otherwise: BFGS relaxes the defect's forms to 0.015 eV/Å or for 150 steps, whichever comes first. A band starts with 5 to 9 images between its ends, and has springs of 1 eV/Å² and the improved tangent. FIRE moves it to 0.3 eV/Å or for 25 steps, and then, with its top image climbing and looser limits for the others, to 0.04 eV/Å or for 80 steps. A band that passes a resting place is split there. A top image that hasn't settled is then moved on its own, by BFGS. A hop is given up if its ends relax to other places, if over 0.12 eV/Å is left on its top image, or if an atom jumps over 2.2 Å between images. In a larger cell BFGS relaxes each form and saddle to 0.01 eV/Å or for 110 steps, with a saddle kept from moving along its band. Any band still running 120 minutes into the search is stopped, and so is any relaxation at 180 minutes.", "Fixed settings of DFT's correction of a hop: it takes up to 10 quasi-Newton steps, which start from the potential's force constants and move no atom over 0.2 Å. They end once the next is predicted to change the energy by under 0.02 eV, or 0.06 after the last that is allowed, and that change is added. A saddle whose first forces reach 0.15 eV/Å (rms) is also tested by a step off it, if any step is left. HSE06 takes its own such steps after the semilocal functional's, from that one's geometry and force constants wherever it has settled the cell.", "The remaining notes are on the crystal's structure and ground state.", "r²SCAN can choose the wrong magnetic order, or give one to a crystal that really has none."], "caution": "Some of these results are doubtful; see the notes after them.", "structure": {"cell": {"a": 3.591, "b": 16.225, "c": 3.913}, "sites": [["Sr", "4c", 0, 0.168, 0.25], ["Cu", "4c", 0, 0.4385, 0.25], ["O", "4c", 0, 0.3211, 0.25], ["O", "4c", 0, 0.5554, 0.25]], "relaxed_in": "r²SCAN", "starting_structure": "a calculated one from the Materials Project"}, "values": {"barrier_eV": 1.33, "path_crosses_the_crystal": "along a", "hops_calculated_in_DFT": [{"between": "two Sr sites", "length_Å": 3.59, "direction": "along a", "saddle_above_the_lowest_form_eV": 1.33}], "neighbours_of_the_moving_ion": {"at_the_limiting_saddle": "5 O at 2.30 to 2.58 Å and 2 Cu at 2.99 Å", "nearest_other_atom_there": "Sr at 3.08 Å", "nearest_O_there_had_they_not_moved": "1.99 to 2.71 Å", "nearest_O_when_it_is_on_its_lattice_site": "7 at 2.48 to 2.66 Å"}, "size_correction_in_the_barrier_eV": -0.06, "by_the_learned_potential_alone": {"barrier_eV": 1.47, "energies_along_the_limiting_hop_without_size_correction_eV": [0.01, 0.33, 0.95, 1.38, 1.53, 1.4, 1.0, 0.33, 0.01], "limiting_hop_bows_by_Å": 0.5}}, "ground_state": {"method": "r²SCAN", "program": "dft", "energy_above_hull_meV_per_atom": 0, "magnetic_order": "antiferromagnetic"}, "notes_on_the_results": {"notes": ["For comparison, r²SCAN by the DFT code puts the limiting saddle 1.43 eV above the same form of the vacancy, with the same correction for the cell's size, where HSE06 has 1.33.", "The supercell's net moment is 0.0 μB with the vacancy at rest, and 0.0 at the saddle. Each was started from one pattern of spins, and other states of the spins or orbitals, which weren't searched, could shift the barrier.", "On the vacancy as r²SCAN had relaxed it, HSE06 found forces of 0.11 eV/Å (rms), and took 1 step, which moved atoms by up to 0.08 Å. On the saddle as r²SCAN had relaxed it, HSE06 found forces of 0.12 eV/Å (rms), and took 1 step, which moved atoms by up to 0.11 Å.", "HSE06's barrier was sought only for the easiest path. In the semilocal functional, the easiest path takes 1.43 eV, and joining hops into one network in all three directions takes 3.47 eV, by a calculation that rests partly on structures which only the potential relaxed. The search tries no hop longer than 6.3 Å, and the 3.47 eV hop is nearly that long, so it may have missed a lower path.", "To the potential this lattice is squeezed, with a mean pressure of 3.3 GPa, which can shift its own values. PET-OMat takes no spins as input, and learned mostly from parallel ones.", "In the supercell the potential has 1.53 eV for the saddle that limits its own easiest path, and on the same structures, with no atom moved, a second potential, MACE-MPA-0, has 1.50 eV.", "The remaining notes are on the crystal's structure and ground state.", "Without a U, the gap in r²SCAN of a compound with moments on an open d shell can be several times too narrow."]}, "run_times": {"this_property": ["PBEsol+U single point, 2 runs (16 atoms, 12 k-points, spin-polarised): 7 to 9 s each on 4 vCPUs (AMD EPYC).", "PBEsol+U search for the lowest filling of the orbitals (16 atoms, 12 k-points, spin-polarised, light settings): 8 s on 4 vCPUs (AMD EPYC).", "HSE06 single point, 6 runs (spin-polarised): from 2.4 min (16 atoms, 24 k-points) to 8.1 min (63 atoms, 1 k-point, charged cell) on 16 vCPUs (AMD EPYC), summing to 34 min.", "r²SCAN single point, 6 runs (spin-polarised): from 12 s (16 atoms, 24 k-points) to 88 s (63 atoms, 1 k-point, charged cell) on 4 vCPUs, summing to 7.0 min.", "The learned potential PET-OMat, relaxations and nudged elastic bands for a vacancy's hops (63 atoms, at least 5 paths, minima and saddles relaxed again with 319 atoms): 7.0 min on 16 vCPUs (Intel Xeon).", "The learned potential PET-OMat, finite-difference Hessian to precondition DFT's steps, 2 runs (63 atoms): 45 to 47 s each on 4 vCPUs (AMD EPYC).", "Together these used 11 vCPU-hours."]}}